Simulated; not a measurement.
{"formula": "FeNb4S8", "space_group": "C2/m", "property": "altermagnetism and spin splitting", "method": {"name": "r²SCAN+rVV10", "program": "dft", "known_error": "Its classing of a given order agreed with a second analysis for all 137 antiferromagnets in our tests, so it is as sure as the calculated order and structure."}, "notes": ["These values belong to the calculated collinear order, which may well not be the real one, and another order would have others.", "The remaining notes are on the crystal's structure and ground state.", "Without a U, r²SCAN+rVV10 can turn an insulating sulfide or selenide with moments into a metal, as r²SCAN did GaV₄S₈ in our tests, though most such metals had no gap in HSE06 either.", "r²SCAN+rVV10 can give a metal moments that are too large, or that the real one lacks, and can choose the wrong order."], "caution": "The crystal's structure or ground state is in some doubt; see the notes after the results.", "structure": {"cell": {"a": 24.831, "b": 3.342, "c": 5.783, "beta": 103.78}, "sites": [["Fe", "2a", 0, 0, 0], ["Nb", "4i", 0.1268, 0, 0.1324], ["Nb", "4i", 0.3745, 0, 0.3846], ["S", "4i", 0.0597, 0, 0.392], ["S", "4i", 0.1907, 0, 0.5247], ["S", "4i", 0.3107, 0, 0.981], ["S", "4i", 0.4387, 0, 0.1098]], "relaxed_in": "r²SCAN+rVV10", "starting_structure": "a calculated one from the Materials Project"}, "values": {"is_altermagnet": false, "largest_spin_moment_within_a_sphere_μB": 3.07}, "ground_state": {"method": "r²SCAN+rVV10", "program": "dft", "energy_above_hull_meV_per_atom": 29, "magnetic_order": "antiferromagnetic"}, "notes_on_the_results": {"notes": ["In the calculated order, spins are opposed in all of the Fe–Fe pairs at 3.34 Å. The real crystal's pattern can be another.", "It isn't an altermagnet, since a translation takes one spin's atoms to the other's, which makes the two spins' bands the same at every k-point. None of the orders that were searched is one.", "The remaining notes are on the crystal's structure and ground state.", "The crystal lies 29 meV per atom above another structure of this formula, one from the Materials Project in space group P6_3/mmc.", "In its magnetic order, a distortion shifts atoms by up to 0.01 Å, which is averaged out in the structure that is given."]}}